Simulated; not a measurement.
{"formula": "Tm2Te4SO14", "space_group": "P-1", "property": "Bader charges", "method": {"name": "r²SCAN, with Bader's analysis of the density", "program": "our DFT code", "known_error": "In our tests on ten compounds of lanthanides with 4f in the core, our DFT code's charge on the lanthanide was 0.03 to 0.08 e higher than VASP's, and no other element's differed by more."}, "notes": ["Sites are numbered by element in the order of the structure's list, and are given only where an element's atoms differ by 0.05 e or more.", "A Bader charge is not an oxidation state: in a salt it's usually smaller, and in an alloy it also counts how the atoms share the space.", "Our own script averages the atoms' charges, and gives any maximum of the density on a bond between two like atoms of a non-metal or metalloid to those atoms.", "The values leave out spin–orbit coupling.", "The remaining notes are on the crystal's structure and ground state.", "Tm is calculated as trivalent, with its 4f electrons held in the core, so their moment and levels are left out. Its PAW file is pslibrary's, regenerated with an added f projector that was set by agreement with VASP.", "Tm's empty 4f level may really lie below the conduction band, and narrow the gap.", "The gap in r²SCAN is usually too narrow, unless a real 4f level lies inside it.", "The ground state's values with spin–orbit coupling are our DFT code's without it, plus the changes that VASP finds in r²SCAN, since our DFT code can't add it with our PAW files that hold 4f electrons in the core."], "values": {"mean_charges_e": {"Tm": 2.31, "Te": 2.43, "S": 4.09, "O": -1.32}, "charges_of_unlike_sites_e": {"Te1": 2.45, "Te2": 2.43, "Te3": 2.39, "Te4": 2.46, "O1": -1.29, "O2": -1.44, "O3": -1.44, "O4": -1.28, "O5": -1.43, "O6": -1.27, "O7": -1.31, "O8": -1.43, "O9": -1.24, "O10": -1.29, "O11": -1.23, "O12": -1.29, "O13": -1.24, "O14": -1.25}, "mean_basin_volumes_Å3": {"Tm": 12.0, "Te": 18.1, "S": 3.5, "O": 14.0}}, "structure": {"cell": {"a": 6.765, "b": 9.3, "c": 9.835, "alpha": 90.23, "beta": 72.81, "gamma": 89.02}, "sites": [["Tm", "2i", 0.1279, 0.1947, 0.4219], ["Tm", "2i", 0.25, 0.9804, 0.7181], ["Te", "2i", 0.1214, 0.2519, 0.0427], ["Te", "2i", 0.2679, 0.9003, 0.2136], ["Te", "2i", 0.4292, 0.6369, 0.8565], ["Te", "2i", 0.4445, 0.6964, 0.4589], ["S", "2i", 0.019, 0.4531, 0.7142], ["O", "2i", 0.0236, 0.9263, 0.3692], ["O", "2i", 0.0216, 0.3769, 0.5817], ["O", "2i", 0.0786, 0.4019, 0.2848], ["O", "2i", 0.0837, 0.1221, 0.1964], ["O", "2i", 0.0978, 0.6253, 0.1588], ["O", "2i", 0.1719, 0.1117, 0.9037], ["O", "2i", 0.2222, 0.8132, 0.5629], ["O", "2i", 0.2359, 0.4723, 0.7164], ["O", "2i", 0.2283, 0.7839, 0.8768], ["O", "2i", 0.3526, 0.1637, 0.5634], ["O", "2i", 0.398, 0.7357, 0.2774], ["O", "2i", 0.4102, 0.0309, 0.2939], ["O", "2i", 0.4224, 0.2524, 0.0426], ["O", "2i", 0.4305, 0.3194, 0.3317]], "relaxed_in": "r²SCAN", "starting_structure": "a measured one from the Crystallography Open Database"}, "ground_state": {"method": "r²SCAN", "program": "our DFT code", "energy_above_hull_meV_per_atom": 0, "magnetic_order_without_4f_moments": "none"}, "run_times": {"this_property": ["Our DFT code, r²SCAN single point with Bader charges (42 atoms, 72 k-points): 63 s on 16 vCPUs (AMD EPYC)."]}}